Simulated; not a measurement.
{"formula": "Ba2CdAs2", "space_group": "Cmc2_1", "property": "refractive index and optical absorption", "method": {"name": "r²SCAN+rVV10 by independent particles, moved to HSE06's gap, without excitons, local fields, phonons or spin–orbit coupling", "program": "dft", "known_error": "In our tests on 54 crystals with direct gaps over 1.2 eV, it missed the refractive index measured below the gap by 3% on average, while Abbe numbers were about a quarter too high, and absorption near the edge was often only half the measured."}, "notes": ["The onsets share the error of HSE06's gap. In our tests on 150 semiconductors to which it gave 1 to 4 eV, HSE06 missed the measured gap by 0.3 eV on average, and was up to about 1 eV too narrow in ionic ones."], "caution": "Some of these results are doubtful; see the notes after them.", "structure": {"cell": {"a": 4.596, "b": 17.388, "c": 8.071}, "sites": [["Ba", "4a", 0, 0.0388, 0], ["Ba", "4a", 0, 0.204, 0.335], ["Cd", "4a", 0, 0.406, 0.1481], ["As", "4a", 0, 0.1715, 0.7277], ["As", "4a", 0, 0.4403, 0.8001]], "relaxed_in": "r²SCAN+rVV10", "starting_structure": "a measured one from the Crystallography Open Database"}, "values": {"refractive_index_at_long_wavelengths": 3.06, "electronic_permittivity": 9.37, "refractive_index_at_589_nm": 3.72, "refractive_index_at_589_nm_by_polarisation": {"along a": 3.89, "along b": 3.62, "along c": 3.66}, "birefringence_at_long_wavelengths": 0.016, "birefringence_at_589_nm": 0.264, "abbe_number": null, "onset_of_direct_absorption_at_1_per_μm_eV": 1.29, "onset_above_band_gap_eV": 0.22, "onset_of_direct_absorption_at_10_per_μm_eV": 2.15, "direct_absorption_at_589_nm_per_μm": 9.0, "efficiency_of_an_ideal_solar_cell_0.5_μm_thick_by_direct_absorption_percent": 26.4}, "ground_state": {"method": "r²SCAN+rVV10", "program": "dft", "energy_above_hull_meV_per_atom": 0, "magnetic_order": "none"}, "notes_on_the_results": {"notes": ["Every transition is moved up by 0.29 eV, which makes the least direct gap 1.07 eV, as in HSE06. That is also its band gap.", "The transition across r²SCAN+rVV10's least direct gap, at Γ, is weak: its Kane energy 2|p|²/m is 0.64 eV, as a mean over polarisations (1.9 along a, 0.00 along b and 0.00 along c). The first transition at that point whose mean Kane energy is 1 eV or more lies 0.19 eV higher.", "Some polarisation reaches 1 per μm at 1.28 eV, and at 1.70 eV all of them do, a spread of 0.42 eV. By axis, it is first reached at 1.70 eV along a, 1.29 eV along b and 1.28 eV along c.", "Up to 8 eV, the mean ε₂, smoothed, has a peak of 14 at 3.6 eV.", "Light of 589 nm lies above the direct gap, so the index there is the real part of a complex one, which we haven't tested and which can change fast with the wavelength. The mean index rises by 0.3702 from 656 to 486 nm, for an Abbe number of 7.4, which doesn't count, since the crystal absorbs at or near those wavelengths.", "Sunlight (AM1.5G) offers 44.8 mA/cm² above the band gap of 1.07 eV, of which a film 500 nm thick on a mirror, with no reflection at its front, absorbs 37.1. With only the radiative loss of a perfect absorber with that gap, a film's efficiency would be 26.4%.", "The remaining notes are on the crystal's structure and ground state.", "Learned potentials relaxed some other structures of this formula and put them higher, and DFT didn't calculate them, so one may still be lower.", "At its size, the gap in r²SCAN+rVV10 is typically 20 to 40% too narrow, by our tests, and can be under half the real one."]}, "run_times": {"this_property": ["HSE06 single point with band energies (10 atoms, 48 k-points, bands at 2 k-points): 50 s on 16 vCPUs (AMD EPYC).", "r²SCAN+rVV10 single point with independent-particle optics, 2 runs (10 atoms, 144 k-points): 72 s (1 k-point for the optics, 37 empty bands) and 18 min (77 empty bands) on 4 vCPUs (AMD EPYC).", "Together these used 92 vCPU-minutes."]}}